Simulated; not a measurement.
{"formula": "RbAgUSe3", "space_group": "Cmcm", "property": "electronic permittivity and Born charges", "method": {"name": "HSE06 perturbation theory, with the ions held, on the structure from r²SCAN+rVV10, in its magnetic order", "program": "dft", "known_error": "In our tests of HSE06 on 15 magnetic insulators, beside four in which it gave no value or didn't finish, the electronic permittivity was typically 6% from the measured one, and no crystal's mean error was much over 10%, except in two compounds of Eu, whose values were 20 and 51% too high."}, "notes": ["The indices and the reflectance, at normal incidence, hold well below the gap and above the vibrations, and the polarisability is by Clausius and Mossotti's relation. A single permittivity is a mean over directions, and the single index and the reflectance follow from the mean electronic permittivity. The principal indices are listed lowest first, and the birefringence is their spread.", "Tensors have x along a and y in the plane of a and b, and a Born tensor is that of the atom at its site's listed position, with a row for each direction of the field. An element's sites are numbered in the structure's order.", "The structure's stability wasn't tested in HSE06.", "The remaining notes are on the crystal's structure and ground state.", "A partly filled 5f shell has several states in r²SCAN, and a calculation can end in one that is up to 0.1 eV per atom above the lowest, with another gap and another ranking of the magnetic orders.", "The ground state's moments on uranium are the spins alone, without the orbital moments that spin–orbit coupling brings. The real moments on uranium, and their order, may be quite different, or they may vanish.", "r²SCAN puts the filled 5f levels of uranium too high and the empty ones too low, so the real gap may be much wider than r²SCAN's.", "With spin–orbit coupling a gap in r²SCAN+rVV10 is usually too narrow, so it needn't be nearer the real one than the gap without.", "r²SCAN+rVV10 can choose the wrong magnetic order, or give one to a crystal that really has none."], "caution": "Some of these results are doubtful; see the notes after them.", "structure": {"cell": {"a": 4.262, "b": 14.759, "c": 10.844}, "sites": [["Rb", "4c", 0, 0.2536, 0.25], ["Ag", "4c", 0, 0.5424, 0.25], ["U", "4a", 0, 0, 0], ["Se", "4c", 0, 0.9352, 0.25], ["Se", "8f", 0, 0.3731, 0.5408]], "relaxed_in": "r²SCAN+rVV10", "starting_structure": "a measured one from the Crystallography Open Database"}, "values": {"electronic_permittivity": 5.89, "refractive_index": 2.43, "principal_refractive_indices": [2.081, 2.569, 2.598], "birefringence": 0.517, "reflectance_below_the_gap": 0.173, "electronic_polarisability_Å3_per_formula_unit": 25.2, "electronic_permittivity_tensor": [[6.75, 0, 0], [0, 4.33, 0], [0, 0, 6.6]], "born_charges_e": [{"site": "Rb", "mean": 1.38, "tensor": [[1.09, 0, 0], [0, 1.8, 0], [0, 0, 1.25]]}, {"site": "Ag", "mean": 0.41, "tensor": [[0.54, 0, 0], [0, 0.28, 0], [0, 0, 0.41]]}, {"site": "U", "mean": 4.62, "tensor": [[6.29, 0, 0], [0, 1.99, 0.13], [0, -0.41, 5.57]]}, {"site": "Se1", "mean": -2.19, "tensor": [[-1.37, 0, 0], [0, -0.92, 0], [0, 0, -4.29]]}, {"site": "Se2", "mean": -2.11, "tensor": [[-3.27, 0, 0], [0, -1.58, 0.1], [0, 0.26, -1.47]]}]}, "ground_state": {"method": "r²SCAN+rVV10", "program": "dft", "energy_above_hull_meV_per_atom": 0, "magnetic_order": "ferromagnetic", "kind_of_order_is_decided_in_this_method": false}, "notes_on_the_results": {"notes": ["The field's k-mesh was a little too coarse. So HSE06's response is corrected by half of the change that PBEsol+U shows from that mesh to a converged one, since HSE06's electronic permittivity changed by about that share in our tests. Uncorrected, the mean electronic permittivity is 5.80.", "Where the gap without exact exchange is narrow or closed, as it is here, HSE06's electronic permittivity can be far off.", "Spin–orbit coupling closes the gap in r²SCAN+rVV10, so these values, which leave it out, may be far off.", "The remaining notes are on the crystal's structure and ground state.", "The magnetic order is undecided, since the lowest states are too close to rank with confidence.", "The magnetic order is in doubt, since the runs that ranked the orders may have filled the orbitals differently."]}, "run_times": {"this_property": ["HSE06 single point (12 atoms, 24 k-points, spin-polarised): 21 min on 16 vCPUs (Intel Xeon).", "HSE06 DFPT permittivity and Born charges with their ground state (12 atoms, 24 k-points, spin-polarised): 42 min on 32 vCPUs (Intel Xeon).", "PBEsol+U single point, 5 runs (12 atoms, spin-polarised): from 26 s (20 k-points, light settings) to 6.5 min (48 k-points) on 4 vCPUs, summing to 12 min.", "PBEsol+U search for the lowest filling of the orbitals, 2 runs (12 atoms, 10 k-points, spin-polarised, light settings): 25 s to 9.7 min each on 4 vCPUs.", "PBEsol+U single point with band energies, 2 runs (12 atoms, 120 k-points, spin-polarised): 20 s (bands at 22 k-points) and 65 s (bands at 81 k-points) on 16 vCPUs.", "PBEsol+U DFPT permittivity and Born charges with their ground state (12 atoms, 24 k-points, spin-polarised): 2.3 min on 16 vCPUs (AMD EPYC).", "PBEsol+U DFPT permittivity and Born charges with their ground state (12 atoms, 81 k-points, 864-point k-mesh for the field's response in a reduced basis, spin-polarised): 7.9 min on 32 vCPUs (Intel Xeon).", "Together these used 35 vCPU-hours."]}}